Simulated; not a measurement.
{"formula": "PdCu2AgAu", "space_group": "C2/m", "property": "Bader charges", "method": {"name": "r²SCAN, with Bader's analysis of the density", "program": "our DFT code", "known_error": "In our tests on over 100 crystals, our DFT code's and VASP's mean charges of an element differed by 0.01 e in the median, and by about 0.3 e at most, in perchlorates, where our DFT code's match a calculation with all the electrons."}, "notes": ["A Bader charge is not an oxidation state: in a salt it's usually smaller, and in an alloy it also counts how the atoms share the space.", "Our own script averages the atoms' charges, and gives any maximum of the density on a bond between two like atoms of a non-metal or metalloid to those atoms.", "Electrons between the atoms, as in an electride, count as an atom's unless the density has a maximum there.", "The values leave out spin–orbit coupling."], "structure": {"cell": {"a": 8.845, "b": 3.953, "c": 8.361, "beta": 93.72}, "sites": [["Pd", "4i", 0.0626, 0, 0.3575], ["Cu", "4i", 0.1499, 0, 0.0516], ["Cu", "4i", 0.3564, 0, 0.4524], ["Ag", "4i", 0.4478, 0, 0.1482], ["Au", "4i", 0.2453, 0, 0.7474]], "relaxed_in": "r²SCAN", "starting_structure": "a calculated one from the Alexandria database"}, "values": {"mean_charges_e": {"Pd": -0.19, "Cu": 0.26, "Ag": 0.06, "Au": -0.39}, "mean_basin_volumes_Å3": {"Pd": 15.8, "Cu": 11.7, "Ag": 15.4, "Au": 18.3}}, "ground_state": {"method": "r²SCAN", "program": "our DFT code", "energy_above_hull_meV_per_atom": 74, "magnetic_order": "none"}, "run_times": {"this_property": ["Our DFT code, r²SCAN single point with Bader charges (10 atoms, 648 k-points): 12 s on 16 vCPUs (AMD EPYC)."]}}